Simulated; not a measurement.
{"formula": "Rb2MgCdCl6", "space_group": "R-3m", "property": "Bader charges", "method": {"name": "r²SCAN+rVV10, with Bader's analysis of the density", "program": "our DFT code", "known_error": "In our tests on over 100 crystals, our DFT code's and VASP's mean charges of an element differed by 0.01 e in the median, and by about 0.3 e at most, in perchlorates, where our DFT code's match a calculation with all the electrons."}, "notes": ["A Bader charge is not an oxidation state: in a salt it's usually smaller, and in an alloy it also counts how the atoms share the space.", "Our own script averages the atoms' charges, and gives any maximum of the density on a bond between two like atoms of a non-metal or metalloid to those atoms.", "The remaining notes are on the crystal's structure and ground state.", "The gap of a halide in r²SCAN+rVV10 is typically 25 to 35% too narrow, by our tests."], "values": {"mean_charges_e": {"Rb": 0.89, "Mg": 1.74, "Cd": 1.22, "Cl": -0.79}, "mean_basin_volumes_Å3": {"Rb": 28.9, "Mg": 5.4, "Cd": 15.1, "Cl": 31.4}}, "structure": {"cell": {"a": 7.141, "c": 36.244}, "sites": [["Rb", "6c", 0, 0, 0.1259], ["Rb", "6c", 0, 0, 0.2904], ["Mg", "3a", 0, 0, 0], ["Mg", "3b", 0, 0, 0.5], ["Cd", "6c", 0, 0, 0.413], ["Cl", "18h", 0.1635, 0.8365, 0.4592], ["Cl", "18h", 0.162, 0.838, 0.0397]], "relaxed_in": "r²SCAN+rVV10", "starting_structure": "a calculated one from the Alexandria database"}, "ground_state": {"method": "r²SCAN+rVV10", "program": "our DFT code", "energy_above_hull_meV_per_atom": 18, "magnetic_order": "none"}, "run_times": {"this_property": ["Our DFT code, r²SCAN+rVV10 single point with Bader charges (20 atoms, 81 k-points): 13 s on 16 vCPUs (Intel Xeon)."]}}